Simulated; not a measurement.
{"formula": "Na2Cu2PuS4", "space_group": "C2/m", "property": "refractive index and optical absorption", "method": {"name": "r²SCAN by independent particles, moved to HSE06's gap, without excitons, local fields, phonons or spin–orbit coupling", "program": "dft", "known_error": "We have no test on magnets, and in our tests on 54 other crystals with direct gaps over 1.2 eV, it missed the refractive index measured below the gap by 3% on average."}, "notes": ["Spin–orbit coupling, which is left out, splits a partly filled f shell, and may change the gap and this spectrum markedly.", "The onsets share the error of HSE06's gap. We have no test on such magnets, and in our tests on four magnetic dioxides of actinides HSE06 missed the measured gap by 0.3 eV on average.", "The remaining notes are on the crystal's structure and ground state.", "A partly filled 5f shell has several states in r²SCAN, and a calculation can end in one that is up to 0.1 eV per atom above the lowest, with another gap and another ranking of the magnetic orders.", "r²SCAN puts the filled 5f levels of plutonium too high and the empty ones too low, so the real gap may be much wider than r²SCAN's.", "r²SCAN can choose the wrong magnetic order, or give one to a crystal that really has none."], "caution": "Some of these results are doubtful; see the notes after them.", "structure": {"cell": {"a": 14.076, "b": 3.864, "c": 7.208, "beta": 114.01}, "sites": [["Na", "4i", 0.135, 0, 0.5635], ["Cu", "4i", 0.3173, 0, 0.0142], ["Pu", "2a", 0, 0, 0], ["S", "4i", 0.2095, 0, 0.1956], ["S", "4i", 0.4869, 0, 0.2515]], "relaxed_in": "r²SCAN", "starting_structure": "a calculated one from the Alexandria database"}, "values": {"refractive_index_at_long_wavelengths": 2.72, "electronic_permittivity": 7.47, "refractive_index_at_589_nm": 2.81, "refractive_index_at_589_nm_by_polarisation": {"at 34° from c": 2.41, "at 31° from a": 3.05, "at 29° from b": 2.95}, "birefringence_at_long_wavelengths": 0.667, "birefringence_at_589_nm": 0.637, "abbe_number": null, "onset_of_direct_absorption_at_1_per_μm_eV": 1.31, "onset_above_band_gap_eV": 0.28, "onset_of_direct_absorption_at_10_per_μm_eV": 1.86, "direct_absorption_at_589_nm_per_μm": 19, "efficiency_of_an_ideal_solar_cell_0.5_μm_thick_by_direct_absorption_percent": 25.5}, "ground_state": {"method": "r²SCAN", "program": "dft", "energy_above_hull_meV_per_atom": 0, "magnetic_order": "antiferromagnetic"}, "notes_on_the_results": {"notes": ["Every transition is moved up by 0.69 eV, which makes the least direct gap 1.06 eV, as in HSE06. The band gap in HSE06 is 1.04 eV, and without phonons nothing is absorbed between the two.", "The transition across r²SCAN's least direct gap is forbidden or nearly so: its Kane energy 2|p|²/m is under 0.01 eV. No transition at that point up to 3.0 eV higher has a mean Kane energy of 1 eV.", "Some polarisation reaches 1 per μm at 1.30 eV, and at 1.45 eV all of them do, a spread of 0.16 eV. The first polarisation lies at 15° from a and the last nearly perpendicular to the ab plane, 87° apart.", "Up to 8 eV, the mean ε₂, smoothed by 0.1 eV, has peaks of 5.6 at 2.0 eV, 5.8 at 4.6 eV and 6.6 at 7.5 eV.", "Light of 589 nm lies above the direct gap, so the index there is the real part of a complex one, which we haven't tested and which can change fast with the wavelength. The mean index doesn't rise from 656 nm to 486, where it is 3.23 and 2.48, so it has no Abbe number.", "The mean indices, the absorption, its onsets and the efficiency are from n and k averaged over the three principal polarisations, whose permittivities are the eigenvalues of the complex tensor. The electronic permittivity is the mean of those eigenvalues in the static limit, and so needn't be the mean index squared. At 589 nm the three polarisations have indices of 2.41, 2.87 and 3.16, and coefficients 4πk/λ of 7.2, 14 and 37 per μm. The principal polarisations aren't all linear here, so their indices differ from those of linear ones, which give the birefringence. The onsets that are given for single polarisations are for linear ones, which needn't be these. Where the polarisations differ much, a real film or powder can be far from their mean, depending on its grains' size and orientation.", "Sunlight (AM1.5G) offers 46.3 mA/cm² above the band gap of 1.04 eV, of which a film 500 nm thick on a mirror, with no reflection at its front, absorbs 37.4. With only the radiative loss of a perfect absorber with that gap, a film's efficiency would be 25.5%. That is as uncertain as the absorption near the edge.", "The shift exceeds the gap that it corrects, so the strength of the absorption near the edge is uncertain. Where that absorption is strong, the index is uncertain too, even at long wavelengths. In a magnet one shift for all transitions is crude, and those within an ion's own shell, which colour many such crystals, are missing. With Pu, spin–orbit coupling could lower the edge by anything from almost nothing to about 1.2 eV, and no value from this spectrum is corrected for that. If p, d or f levels of Pu form a band edge, spin–orbit coupling mixes them, which can brighten a weak or forbidden transition, though not one that parity forbids, and can shrink the spread between polarisations. r²SCAN misplaces the f levels of Pu, so the transitions from or to them are unreliable.", "The remaining notes are on the crystal's structure and ground state.", "The ground state's moments on plutonium are the spins alone, without the orbital moments that spin–orbit coupling brings. The real moments on plutonium, and their order, may be quite different, or they may vanish."]}, "run_times": {"this_property": ["HSE06 single point with band energies (18 atoms, 3×3×3 k-mesh, bands at 8 k-points, spin-polarised): 21 min on 16 vCPUs (Intel Xeon).", "PBEsol+U single point, 2 runs (18 atoms, 8 k-points, spin-polarised): 19 to 66 s each on 4 vCPUs (Intel Xeon).", "PBEsol+U single point (18 atoms, 8 k-points, spin-polarised): 73 s on 16 vCPUs (Intel Xeon).", "PBEsol+U search for the lowest filling of the orbitals (18 atoms, 8 k-points, spin-polarised, light settings): 4.3 min on 4 vCPUs (Intel Xeon).", "HSE06 single point with band energies, with its SCF unconverged, 2 runs (18 atoms, 3×3×3 k-mesh, bands at 8 k-points, spin-polarised): 3.3 to 9.1 min each on 16 vCPUs (Intel Xeon).", "r²SCAN single point with independent-particle optics, 2 runs (18 atoms, 120 k-points, spin-polarised): 89 s (1 k-point for the optics, 46 empty bands) and 37 min (94 empty bands, k·p interpolation between the k-points) on 16 vCPUs (Intel Xeon).", "Together these used 20 vCPU-hours."]}}